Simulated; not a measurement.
{"formula": "MnRh3S4", "space_group": "P-43m", "property": "magnetic ground state among collinear orders", "method": {"name": "r²SCAN", "program": "dft", "known_error": "On metals of V to Ni other than oxides and halides in our tests, it told rightly whether a magnet has a net moment or is an antiferromagnet in 82 of 96, made strong magnets' net moments 14% too large on average, and gave moments to 13 of 22 that have no magnetic order. Its competing phases and elements may have used any of our builds. Put on one zero, their energies agreed within 0.13 meV per atom in nine of ten, but about one magnetic run in fifty ended in another state."}, "notes": ["The moments are spins alone, and a site's is that within a sphere whose radius is about 0.4 of its atom's shortest bond.", "Plain r²SCAN's moments in the antiferromagnetic metals that we tested were about right where the measured ones are large, but 1 to 2 μB too high where those are about 2 μB or less. Plain r²SCAN also gives moments, small or large, to many metals that have no magnetic order.", "Without a U, r²SCAN can turn an insulating sulfide or selenide with moments into a metal, as r²SCAN did GaV₄S₈ in our tests, though most such metals had no gap in HSE06 either."], "caution": "Some of these results are doubtful; see the notes after them.", "values": {"magnetic_order": "antiferromagnetic", "kind_of_order_is_decided_in_this_method": false, "net_moment_μB_per_formula_unit": 0.0, "site_moments_μB": {"Mn": [1.54, -1.54], "Rh": [0.24, -0.24, 0.0], "S": [0.06, -0.06]}, "list_of_orders": [{"order": "parallel spins (0.9 μB on Mn)", "energy_meV_per_magnetic_atom": -22}, {"order": "the ground state's order (spins opposed in 2/3 of the Mn–Mn pairs at 5.39 Å)", "energy_meV_per_magnetic_atom": -20}, {"order": "spins opposed in 1/3 of the Mn–Mn pairs at 5.39 Å (0.9 μB on Mn)", "energy_meV_per_magnetic_atom": -12.3}, {"order": "spins opposed in all of the Mn–Mn pairs at 5.39 Å (0.6 μB on Mn)", "energy_meV_per_magnetic_atom": -1.2}, {"order": "no moments", "energy_meV_per_magnetic_atom": 0}]}, "structure": {"cell": {"a": 5.385}, "sites": [["Mn", "1a", 0, 0, 0], ["Rh", "3d", 0.5, 0, 0], ["S", "4e", 0.2362, 0.2362, 0.2362]], "relaxed_in": "r²SCAN", "starting_structure": "a calculated one from the Alexandria database"}, "ground_state": {"method": "r²SCAN", "program": "dft", "energy_above_hull_meV_per_atom": 284}, "notes_on_the_results": {"notes": ["By their coarse meshes of k-points, the list's energies can be several meV off.", "The magnetic order is undecided, since the lowest states are too close to rank with confidence. One of them has a net moment of 1.1 μB per formula unit, and the values are for another. Spins are opposed in 2/3 of the Mn–Mn pairs at 5.39 Å and in 2/3 at 7.62 Å. The spins form alternating (110) layers, 3.8 Å apart.", "This is the lowest state found from 13 collinear starts. The list's distances and energies, per Mn, are from rougher runs with fewer k-points, on the structure relaxed from parallel spins. With the two compared states relaxed and with the full k-points, this state lies 6.3 meV per Mn below parallel spins.", "In its magnetic order, a distortion strains the crystal by up to 0.5%, which is averaged out in the structure that is given."]}}